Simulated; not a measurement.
{"formula": "AgCrTiS4", "space_group": "I2_12_12_1", "property": "magnetic ground state among collinear orders", "method": {"name": "r²SCAN", "program": "dft", "known_error": "On insulators without a U in our tests, it told rightly whether a magnet has a net moment or is an antiferromagnet in 124 of 135, missed measured ordered moments by 0.4 μB on average, and gave an order to 9 of 22 that really have none. Its competing phases and elements may have used one too. Put on one zero, their energies agreed within 0.13 meV per atom in nine of ten, but about one magnetic run in fifty ended in another state."}, "notes": ["The moments are spins alone, and a site's is that within a sphere whose radius is about 0.4 of its atom's shortest bond.", "A label such as S2 counts that element's sites, in the structure's order."], "caution": "Some of these results are doubtful; see the notes after them.", "values": {"magnetic_order": "antiferromagnetic", "kind_of_order_is_decided_in_this_method": true, "net_moment_μB_per_formula_unit": 0.0, "site_moments_μB": {"Cr": [2.76, -2.76], "S2": [0.05, -0.05]}, "list_of_orders": [{"order": "the ground state's order (spins opposed in none of the Cr–Cr pairs at 3.66 Å and all at 6.23 Å)", "energy_meV_per_magnetic_atom": -6.0}, {"order": "spins opposed in none of the Cr–Cr pairs at 3.66 Å and half at 6.23 Å", "energy_meV_per_magnetic_atom": -2.8}, {"order": "parallel spins", "energy_meV_per_magnetic_atom": 0}, {"order": "spins opposed in half of the Cr–Cr pairs at 3.66 Å and none at 6.23 Å", "energy_meV_per_magnetic_atom": 6.9}, {"order": "spins opposed in all of the Cr–Cr pairs at 3.66 Å and none at 6.23 Å", "energy_meV_per_magnetic_atom": 19.1}]}, "structure": {"cell": {"a": 7.219, "b": 7.321, "c": 10.19}, "sites": [["Ag", "4c", 0, 0.25, 0.1274], ["Cr", "4a", 0.4984, 0, 0.25], ["Ti", "4b", 0.25, 0.7665, 0], ["S", "8d", 0.0031, 0.4764, 0.5114], ["S", "8d", 0.2201, 0.2516, 0.7376]], "relaxed_in": "r²SCAN", "starting_structure": "a calculated one from the Materials Project"}, "ground_state": {"method": "r²SCAN", "program": "dft", "energy_above_hull_meV_per_atom": 4}, "notes_on_the_results": {"notes": ["By their coarse meshes of k-points, the list's energies can be several meV off.", "Spins are parallel out to 3.66 Å, and opposed in all of the Cr–Cr pairs at 6.23 Å and in all at 6.26 Å. The spins form alternating (001) layers, 5.1 Å apart.", "This is the lowest state found from 11 collinear starts. The list's distances and energies, per Cr, are from rougher runs with fewer k-points, on the structure relaxed from parallel spins. With the two compared states relaxed and with the full k-points, this state lies 6.2 meV per Cr below parallel spins. The list leaves out further states, from +7.5 up.", "Calculated moments can open a gap as narrow as this crystal's in one that is really a metal, as r²SCAN's do in TaSe₂, though a real gap may also be wider."]}}